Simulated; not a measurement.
{"reaction": "SnMe3(iBu) → SnMe3 + iBu", "what": "Loss of iBu from isobutyltrimethyltin as a radical, in the gas", "ligands": {"Me": "methyl", "iBu": "isobutyl"}, "about": "Each species is calculated as one uncharged molecule in vacuum, in its lowest form found, whatever its form in a real solid, liquid or vapour. Molecules are chosen to fill series, and some have never been made.", "series": ["Loss of iBu from MMe3(iBu) as a radical, in the gas", "Loss of X from SnMe3X as a radical, in the gas", "Loss of iBu from Sn(iBu)Z3 as a radical, in the gas"], "method": {"program": "The DFT code, in Gaussian basis sets, with all electrons and scalar relativity (X2C).", "structures": "Shapes, conformers and spins were searched with the learned potential OrbMol-v2. The lowest few of each spin were then relaxed in PBE0-D3(BJ), which also gave the harmonic vibrations. That used x2c-TZVPPall on C and H, and the energies' basis on other atoms.", "energies": "Single points on those structures, each with a search for lower electronic states, in x2c-TZVPPall (quadruple zeta from K on) with added diffuse functions, and with no counterpoise correction. Open shells are unrestricted, and so is a singlet where that lowers it. Each species has the spin that is lowest in ωB97M-V, which is the main method. ωB97M(2) is a double hybrid.", "CCSD(T)": "On restricted Hartree–Fock orbitals, in x2c-TZVPPall, plus MP2's change on going to x2c-QZVPPall with added diffuse functions. Hf to Hg instead have cc-pwCVTZ-PP and cc-pwCVQZ-PP, with core potentials. The valence is correlated, with any shells just under it, and the rest is frozen. It isn't extrapolated to a complete basis.", "thermal_terms": "An ideal gas at 1 bar, of rigid rotors with PBE0-D3(BJ)'s unscaled harmonic vibrations. The entropy of modes under about 100 cm⁻¹ is damped by Grimme's formula. Only one conformer counts, so entropies and free energies of floppy molecules are rough. All the methods share these terms, and the spin–orbit shift.", "charges_and_bond_orders": "Intrinsic charges and spin populations come from the DFT code's own form of intrinsic atomic orbitals, and bond orders are Wiberg–Mayer indices in similar orbitals.", "spin_orbit_coupling": "Its shift is that of self-consistent two-component PBE0, in a triple-zeta basis with spin–orbit core potentials on heavy atoms. A light degenerate radical has its first-order lowering instead, and a free F, Cl or Br atom has its hydride's shift plus that lowering (an atom's from the DFT code's built-in PBE atom)."}, "check_against_measurements": "On 36 measured main-group bond enthalpies (nearly all to H, halogens or alkyls, and none of them to Ga or In), ωB97M-V is off by a mean of 10 kJ/mol (3.1%), and passes the marks that were set beforehand. Its changes between like molecules are 18% off, and 40 of the 40 clear ones have the right sign. The other methods' mean errors are PBE0-D3(BJ) 4.7% on 39, r²SCAN-D4 5.4% on 39, ωB97M(2) 3.3%, CCSD(T) 3.3% on 38. Cases that the two ωB97M functionals were probably fitted to don't count for those.", "check_of_the_search": "Of 139 random reactions that were searched again, with 2.5 times the effort and other random starts, 0 of 263 species and 2 of 32 saddles came out over 4 kJ/mol lower. The largest fall in a barrier was 41 kJ/mol (13%). The reaction enthalpies moved by a mean of 0.1 kJ/mol (0.04%). That leaves out 1 whose repeat hadn't ended.", "products_less_reactants": {"enthalpy_at_298_K_kJ_per_mol": {"ωB97M-V": 281.2, "PBE0-D3(BJ)": 268.8, "r²SCAN-D4": 250.1, "ωB97M(2)": 287.0, "CCSD(T)": 285.5}, "agreement": "The 5 values agree on its sign. They span 37 kJ/mol, or 13% of ωB97M-V's.", "its_parts_kJ_per_mol": {"ωB97M-V electronic energy": 294.4, "spin–orbit shift": -0.2, "PBE0-D3(BJ) zero-point energy": -15.0, "heating to 298 K": 2.0}, "PBE0-D3(BJ)_entropy_at_298_K_J_per_mol_K": 186, "ωB97M-V_Gibbs_energy_at_1_bar_kJ_per_mol": {"298 K": 226, "500 K": 186, "700 K": 146}, "D3(BJ)_dispersion's_part_of_PBE0's_value_kJ_per_mol": 16.2}, "the_broken_bond_in_PBE0-D3(BJ)": {"ligand": "iBu", "distances_Å": {"Sn–C": 2.162}, "bond_order": 0.86, "relaxed_force_constant_N_per_m": 203, "ligand's_intrinsic_charge_e": -0.27, "ligand's_Bader_charge_e": -0.38, "electronic_energy_to_part_the_unrelaxed_fragments_kJ_per_mol": 316, "their_relaxation_afterwards_kJ_per_mol": {"the rest": -1, "the ligand": -34}}, "ceilings_on_the_rate": {"method": "A rough ceiling, as no path was searched: the equilibrium constant, times the rate at which the two products would rejoin if every collision of hard spheres 5 Å across did so, and at most kT/h. A barrier to rejoining, a change of spin or the need to line up makes the real rate lower, perhaps by powers of ten. It's the forward rate alone, in the high-pressure limit, so a small molecule at a reactor's pressure can be far slower, and a surface far faster. The rates aren't checked against measurements, and an error of 10 kJ/mol changes one 8-fold at 300 °C. The methods share their entropies, whose error can be tenfold too, and isn't in the spread.", "200 °C": {"log10_of_the_rate_per_s": {"ωB97M-V": -11.3, "PBE0-D3(BJ)": -10.0, "r²SCAN-D4": -7.9, "ωB97M(2)": -12.0, "CCSD(T)": -11.8}, "spread_across_methods_in_powers_of_ten": 4.1, "in_ωB97M-V": {"set_by": "the products' parting", "ΔH_kJ_per_mol": 281, "log10_of_the_prefactor_of_exp(−ΔH/RT)_per_s": 19.7}}, "300 °C": {"log10_of_the_rate_per_s": {"ωB97M-V": -5.9, "PBE0-D3(BJ)": -4.7, "r²SCAN-D4": -3.0, "ωB97M(2)": -6.4, "CCSD(T)": -6.3}, "spread_across_methods_in_powers_of_ten": 3.4, "in_ωB97M-V": {"set_by": "the products' parting", "ΔH_kJ_per_mol": 280, "log10_of_the_prefactor_of_exp(−ΔH/RT)_per_s": 19.6}}, "400 °C": {"log10_of_the_rate_per_s": {"ωB97M-V": -2.0, "PBE0-D3(BJ)": -1.1, "r²SCAN-D4": 0.4, "ωB97M(2)": -2.5, "CCSD(T)": -2.4}, "spread_across_methods_in_powers_of_ten": 2.9, "in_ωB97M-V": {"set_by": "the products' parting", "ΔH_kJ_per_mol": 279, "log10_of_the_prefactor_of_exp(−ΔH/RT)_per_s": 19.6}}}, "species": [{"species": "SnMe3(iBu)", "name": "isobutyltrimethyltin", "formula": "C7H18Sn", "spin": "singlet", "starts_relaxed": {"by the learned potential": 32, "by DFT, until clearly higher": 3}, "in_PBE0-D3(BJ)": {"bonds_to_the_centre": [{"ligand": "Me", "count": 3, "distances_Å": {"Sn–C": 2.15}, "bond_order": 0.88, "relaxed_force_constant_N_per_m": 211, "ligand's_intrinsic_charge_e": -0.29}, {"ligand": "iBu", "count": 1, "distances_Å": {"Sn–C": 2.162}, "bond_order": 0.86, "relaxed_force_constant_N_per_m": 203, "ligand's_intrinsic_charge_e": -0.27}], "angles_degrees": {"C–Sn–C": [109, 110, 111]}, "centre's_charge_e": {"intrinsic": 1.16, "Bader": 1.59}, "dipole_moment_D": 0.18, "highest_filled_level_eV": -7.2, "orbital_gap_eV": 6.86, "zero_point_energy_kJ_per_mol": 601.5, "entropy_at_298_K_J_per_mol_K": 500, "strongest_harmonic_infrared_bands_[cm⁻¹,km/mol]": [[531, 63], [777, 164], [3035, 80], [3106, 57], [3116, 83]], "atoms_Å": "Sn 0.000 0.000 0.000; C -1.477 0.597 -1.444; H -2.479 0.482 -1.030; H -1.400 -0.015 -2.343; H -1.334 1.642 -1.722; C -0.207 1.212 1.765; H -1.213 1.116 2.174; H -0.029 2.261 1.525; H 0.508 0.905 2.529; C 1.954 0.293 -0.848; H 2.728 0.020 -0.130; H 2.073 -0.324 -1.738; H 2.091 1.338 -1.129; C -0.247 -3.900 2.246; C 0.133 -2.459 1.929; C 1.630 -2.256 2.114; C -0.319 -2.073 0.524; H 0.040 -4.176 3.264; H -1.323 -4.057 2.144; H 0.255 -4.588 1.559; H -0.384 -1.813 2.648; H 2.191 -2.853 1.390; H 1.920 -1.211 1.975; H 1.951 -2.556 3.114; H -1.388 -2.272 0.402; H 0.199 -2.691 -0.217"}}, {"species": "SnMe3", "name": "trimethyltin", "formula": "C3H9Sn", "spin": "doublet", "⟨S²⟩_in_ωB97M-V": 0.752, "starts_relaxed": {"by the learned potential": 16, "by DFT, until clearly higher": 1}, "in_PBE0-D3(BJ)": {"bonds_to_the_centre": [{"ligand": "Me", "count": 3, "distances_Å": {"Sn–C": 2.164}, "bond_order": 0.91, "relaxed_force_constant_N_per_m": 194, "ligand's_intrinsic_charge_e": -0.28}], "angles_degrees": {"C–Sn–C": [108]}, "centre's_charge_e": {"intrinsic": 0.84, "Bader": 1.14}, "centre's_intrinsic_spin_population": 0.81, "dipole_moment_D": 0.38, "highest_filled_level_eV": -5.3, "orbital_gap_eV": 2.93, "zero_point_energy_kJ_per_mol": 280.2, "entropy_at_298_K_J_per_mol_K": 373, "strongest_harmonic_infrared_bands_[cm⁻¹,km/mol]": [[513, 70], [776, 134], [3052, 39], [3145, 23], [3166, 16]], "atoms_Å": "Sn 0.000 0.000 0.000; C 1.465 -0.328 1.559; H 2.473 -0.183 1.174; H 1.284 0.391 2.361; H 1.377 -1.337 1.961; C -1.965 -0.223 0.880; H -2.063 0.494 1.698; H -2.096 -1.230 1.273; H -2.740 -0.026 0.140; C 0.196 2.050 -0.667; H -0.552 2.279 -1.426; H 0.046 2.709 0.191; H 1.188 2.225 -1.080"}}, {"species": "iBu", "name": "isobutyl radical", "formula": "C4H9", "smiles": "[CH2]C(C)C", "spin": "doublet", "⟨S²⟩_in_ωB97M-V": 0.753}], "run_times": ["search over shapes, conformers and spins, with the learned potential OrbMol-v2, 3 runs (13 to 26 atoms): 25 to 254 s each on 4 vCPUs (AMD EPYC).", "PBE0-D3(BJ) relaxations and vibrations, in the DFT code (26 atoms): 524 s on 8 vCPUs (AMD EPYC).", "single points in four functionals, with PBE0's charges and bond orders, in the DFT code (26 atoms): 192 s on 8 vCPUs (AMD EPYC).", "PBE0-D3(BJ) relaxations and vibrations, in the DFT code, 2 runs (13 atoms): 43 to 248 s each on 4 vCPUs (AMD EPYC).", "single points in four functionals, with PBE0's charges and bond orders, in the DFT code, 2 runs (13 atoms): 35 to 102 s each on 4 vCPUs (AMD EPYC).", "PBE0 single points without and with spin–orbit coupling, in the DFT code (26 atoms): 28 s on 8 vCPUs (AMD EPYC).", "CCSD(T) in a triple-zeta basis, and MP2 in a quadruple-zeta one, in the DFT code (26 atoms): 26 s on one H100.", "PBE0 single points without and with spin–orbit coupling, in the DFT code, 2 runs (13 atoms): 27 to 35 s each on 4 vCPUs (AMD EPYC).", "CCSD(T) in a triple-zeta basis, and MP2 in a quadruple-zeta one, in the DFT code (13 atoms): 183 s on 16 vCPUs (AMD EPYC).", "CCSD(T) in a triple-zeta basis, and MP2 in a quadruple-zeta one, in the DFT code (13 atoms): 80 s on 8 vCPUs (AMD EPYC).", "PBE0-D3(BJ) single points of the two unrelaxed fragments, in the DFT code (13 atoms): 13 s on 8 vCPUs (Intel Xeon)."]}